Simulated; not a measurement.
{"formula": "LiMgScF6", "space_group": "P4_2nm", "property": "spin–orbit splittings at the band edges", "method": {"name": "r²SCAN with spin–orbit coupling", "program": "dft", "known_error": "In our tests on 11 semiconductors with no atom heavier than tellurium, r²SCAN's split-off energies were typically 5% under the measured ones (in Carrier and Wei, arXiv:cond-mat/0403409), while its gaps are usually too narrow, and its spin splittings have had only one test against measurement (Sakano et al., arXiv:1205.3005)."}, "notes": ["The bands, and so the gap, were made self-consistent with spin–orbit coupling, with no atom moved.", "The remaining notes are on the crystal's structure and ground state.", "The gap of a halide in r²SCAN is typically 25 to 35% too narrow, by our tests."], "values": {"r²SCAN_gap_without_the_coupling_eV": 7.32, "r²SCAN_gap_with_the_coupling_eV": 7.32, "valence_top_at": "Γ", "conduction_bottom_at": "Γ", "valence_spin_splitting_meV": 0, "valence_spin_splitting_coefficient_α_eV_Å": "under 0.05", "conduction_spin_splitting_meV": 0, "conduction_spin_splitting_coefficient_α_eV_Å": "under 0.05"}, "structure": {"cell": {"a": 4.704, "c": 9.235}, "sites": [["Li", "2a", 0, 0, 0], ["Mg", "2a", 0, 0, 0.3302], ["Sc", "2a", 0, 0, 0.6659], ["F", "4c", 0.1941, 0.1941, 0.4964], ["F", "4c", 0.1966, 0.1966, 0.1693], ["F", "4c", 0.2022, 0.2022, 0.8284]], "relaxed_in": "r²SCAN", "starting_structure": "a calculated one from the Alexandria database"}, "ground_state": {"method": "r²SCAN", "program": "dft", "energy_above_hull_meV_per_atom": 7, "magnetic_order": "none"}, "notes_on_the_results": {"notes": ["Without the coupling, neither edge is a threefold level that lies clear of the other bands, so no split-off energy is given.", "Spins at the valence edge: the band's two branches lie within 1 meV of each other. Near Γ they have no splitting that is linear in k, or one with a coefficient under 0.05 eV Å.", "Spins at the conduction edge: the band's two branches lie within 1 meV of each other. Near Γ they have no splitting that is linear in k, or one with a coefficient under 0.05 eV Å."]}, "run_times": {"this_property": ["r²SCAN+SOC single point with band energies (18 atoms, 75 k-points, with a search for the band edges over many further k-points): 20 s on 16 vCPUs (AMD EPYC)."]}}